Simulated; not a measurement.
{"property": "adsorption energy", "adsorbate": "AcOH", "adsorbate_name": "acetic acid", "adsorbate_formula": "C2H4O2", "surface": "bare Rh(111)", "series": ["Adsorption of the carboxylic acids, RCOOH, on bare Rh(111), changing the group R", "Adsorption of AcOH on the close-packed faces of bare metals, changing the metal"], "definition": "The energy of the slab with one adsorbate, less those of the relaxed clean slab and the free adsorbate, so that a negative one means binding. It has no zero-point, thermal or spin–orbit term.", "method": "Plane-wave PAW DFT, with a dipole correction and Gaussian smearing of 0.2 eV, extrapolated to none. r²SCAN+rVV10 relaxed the slabs at a cutoff of 570 eV with a shifted 2×2 mesh, and their energies are single points with a Γ-centred 3×3 mesh. rev-vdW-DF2 and vdW-DF2 each relaxed the lowest structure and its references again, with no search of its own (so a looser form may be lower in it) and with the slab scaled to its own lattice, at 510 eV (570 for vdW-DF2). The free adsorbate is in a box, at Γ with 0.01 eV of smearing. The DFT code's cutoffs are the middle of a smooth edge, and its single points have its search for lower electronic states. The slab's runs have no spin, though r²SCAN+rVV10 would lower the clean one's free energy at this smearing by 0.10 eV by making it magnetic, which is probably an artefact.", "slab": "The slab was cut from the bulk crystal, with 4 atomic layers. The lowest 2 are held at the bulk's places. Its cell has 64 Rh, and one adsorbate on one side, which is 1.01 per nm².", "search": "The learned potential PET-MAD with D3 and another learned potential proposed poses from 240 starts and 48 further moves. DFT took a few steps in 10 trials, and went on to relax 2. The search was for the whole molecule, and didn't look for its reactions, whose products may lie much lower. Starts were put in contact, so a barrier may lie between the gas and a structure here.", "known_errors": "Against 16 measured energies of NH₃ and small organic molecules on Cu, Ag, Au and Pt, r²SCAN+rVV10 failed our check. It missed them by 0.22 eV on average (31% of their mean), always binding too strongly, and changes between like cases by 0.22 eV (42%). The other methods' errors in the energies were 11% in rev-vdW-DF2, 34% in vdW-DF2 and 55% in RPBE (4 cases). Against the RPA on its own structures, on Cu, Ru, Mo and TiN, r²SCAN+rVV10 bound molecules more strongly by 0.42 eV on average (44%, in 38 cases), and atoms and radicals by 0.45 eV (12%, in 17). rev-vdW-DF2 did so by 21% and 13%. In 70 random cases, two searches that were at least as thorough as this one differed by over 0.05 eV in five (by up to 1.2 eV, or about 50%), and in a sixth only one of them found a minimum with the molecule whole. So a lower structure is missed in a few per cent or more. In 25 cases, 1.3 to 2 times the area moved the energy by 0.02 eV on average (1%), and 0.19 at most. On ten metallic faces two more held layers moved CO's and O's energies by 0.06 eV on average (2%), and by 0.13 at most.", "adsorption_energy_eV": {"r²SCAN+rVV10": -1.01, "rev-vdW-DF2": -0.83, "vdW-DF2": -0.59}, "agreement": "The 3 functionals agree on the sign. They span 0.42 eV, or 42% of r²SCAN+rVV10's value.", "log10_of_the_desorption_rate_per_s": {"about": "Only an estimate, which takes the binding energy for the barrier. Its prefactor of 1e16 per second is assumed, and could be off by two or three powers of ten. Each 0.1 eV of error in the energy is about another, and r²SCAN+rVV10 mostly binds too strongly, so the true rate is probably higher, and may lie outside the range. A reaction may come first.", "150 °C": {"r²SCAN+rVV10": 4, "range_over_the_functionals": [4, 9]}, "300 °C": {"r²SCAN+rVV10": 7, "range_over_the_functionals": [7, 11]}}, "in_r²SCAN+rVV10": {"geometry": {"about": "A bond here is a distance within 0.4 Å of the sum of two covalent radii, or 0.3 Å with H.", "binding": "1 of its O is bonded to 1 Rh of the surface.", "bonds_to_the_surface": {"adsorbate O (which had bonds to 1 C) to surface Rh": {"ang": [2.12], "bond_index_ICOBI": [0.26]}}, "height_of_its_lowest_O_over_the_outermost_Rh_ang": 2.2, "its_most_changed_bonds_free_and_adsorbed_ang": {"C–O": [[1.356, 1.309], [1.203, 1.235]], "O–H": [[0.968, 1.007]], "C–C": [[1.496, 1.49]]}, "largest_move_in_the_slab_but_for_H_ang": {"Rh": 0.11}, "shortest_distance_to_its_periodic_images_ang": 8.53}, "parts_of_the_energy_eV": {"straining_the_slab": 0.06, "straining_the_adsorbate": 0.13, "joining_the_two_in_those_shapes": -1.2}, "rVV10's_term_within_the_whole_eV": -0.3, "bader_charges_e": {"net_on_the_adsorbate's_atoms": 0.0, "at_its_closest_bonds_before_and_after": {"adsorbate O (which had bonds to 1 C)": [-1.23, -1.2], "surface Rh": [-0.06, 0.15]}}, "dipole_of_the_free_adsorbate_debye": 1.77, "work_function_clean_and_covered_eV": [5.23, 4.2], "d_band_centre_of_the_clean_site_from_the_fermi_level_eV": {"Rh": -1.91}, "other_relaxed_structures": [{"binding": "1 of its C is bonded to 1 Rh of the surface; 2 of its O are each bonded to 1 Rh of the surface.", "closest_bonds": ["adsorbate C (which had bonds to 1 C and 2 O) to surface Rh, 2.09 Å", "adsorbate O (which had bonds to 1 C) to surface Rh, 2.05 Å"], "energy_from_the_same_zero_eV": -0.73}], "structure": {"about": "In Å, from the slab's nearest atom, with z along the outward normal.", "cell_ang": [[10.714, 0.0, 0.0], [-5.357, 9.279, 0.0], [0.0, 0.0, 27.0]], "adsorbate": ["C 0.07 0.02 4.44", "C 0.45 0.25 3.02", "O -0.27 -0.15 2.10", "O 1.58 0.89 2.86", "H 0.87 -0.53 4.94", "H -0.86 -0.54 4.50", "H -0.03 0.98 4.95", "H 1.77 1.01 1.88"], "nearest_atoms_of_the_slab": ["Rh 0.00 0.00 0.00", "Rh 2.70 -0.01 -0.11", "Rh 1.34 2.34 -0.11", "Rh 4.02 2.32 -0.10", "Rh -2.70 0.00 -0.11", "Rh -1.35 -2.33 -0.12", "Rh -1.35 2.34 -0.11", "Rh 1.35 -2.34 -0.11", "Rh 1.33 0.76 -2.23", "Rh 5.35 0.00 -0.11"]}}, "as_the_other_functionals_relaxed_it": {"rev-vdW-DF2": {"lattice_longer_by_percent": 0.6, "bond_from_its_O_to_Rh_ang": 2.13}, "vdW-DF2": {"lattice_longer_by_percent": 4.3, "bond_from_its_O_to_Rh_ang": 2.25}}, "orbital_levels_from_the_vacuum_eV": {"about": "An empty level within 1.2 eV of the vacuum is left out.", "r²SCAN+rVV10": {"free_adsorbate": {"highest_filled": -6.82}}}, "runs_below": "They are those on the slab with its adsorbate, and any that ran out of memory. The references' had like inputs, and are left out with their warnings. The first steps were stopped after six on purpose, which the DFT code can call a failure.", "run_times": ["relaxations with a learned potential, and not DFT (72 atoms): 33 s on one shared H100.", "search for poses with the learned potential PET-MAD-S 1.6.0 and D3 (72 atoms): 1,451 s on 16 vCPUs (AMD EPYC).", "r²SCAN+rVV10 first steps from several poses in the DFT code, 3 runs (72 atoms): 632 to 2,015 s each on 8 vCPUs (Intel Xeon).", "r²SCAN+rVV10 single point, 2 runs (72 atoms): 542 to 1,015 s each on 8 vCPUs (Intel Xeon).", "rev-vdW-DF2 relaxation (72 atoms): 381 s on 8 vCPUs (AMD EPYC).", "rev-vdW-DF2 single point (72 atoms): 156 s on 8 vCPUs (Intel Xeon).", "vdW-DF2 relaxation (72 atoms): 287 s on 8 vCPUs (AMD EPYC).", "vdW-DF2 single point (72 atoms): 108 s on 8 vCPUs (AMD EPYC)."]}